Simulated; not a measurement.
{"material": "amorphous SiO₂/largely crystalline HfO₂ with an oxide layer of Ac, at 10.9×10¹⁴ cations/cm²", "family": "thinner and thicker dipole layers between amorphous silica and largely crystalline hafnia", "design": {"dopant": "Ac", "codopant": null, "share": 50, "cations": 12}, "added_cations_1e14_per_cm2": {"Ac": 10.88}, "method": "Learned potentials made this structure. NEP89 quenched the two films, and PET-MAD relaxed them, and then, with every mass set to 25 u, melted the middle of the stack at 5000 K, held it at 3200 K for 4.5 ps, cooled it to 1400 K in 9 ps and then to 100 K, and relaxed it. r²SCAN at 500 eV (PAW, Γ point, dipole correction) then relaxed it for up to 12 steps, towards 0.12 eV/Å. Atoms tagged 0 stayed where the potentials put them, and those tagged 2 moved as one body. The undoped stacks' and crystalline oxides' values were calculated beforehand in the DFT code, with the same PAW files. A threshold shift is the vacuum step of a blank, which is the same stack with a layer of HfO₂, less this stack's. The blank's layer has as many cations as this one. What HSE06 adds to the blank is taken from a blank with eight. No cell was tested for whether bonds still join the silica to the hafnia.", "check_against_measurements": "At this dose the method failed its check. With La, Al and Y, mean shifts from the blank were 0.37 V off, where predicting no shift gives 0.29, though the three came out in the measured order. From the stack with no layer, which wasn't the check's zero, they were 0.20 V off. The measured values were interpolated or scaled from other doses, and the other elements and quantities are unchecked at this one. No measured shift was compared for Ac.", "limits": "There is no silicon channel, gate metal or fixed charge, and the layer was put at the interface by hand. The potentials have no explicit long-range electrostatics. PET-MAD's energies favour large dipoles more than r²SCAN's do, so it probably exaggerates differences between layers. The slab's free faces can set its gap. The melt's height is fixed by an assumed volume for each oxide, which the added thickness mostly repeats.", "note": "This is one small glass. Its step scatters from glass to glass by 0.6 to 1.2 V, depending on the layer, so only the mean of many is a prediction. A state's shares are as the DFT code divides it among the atoms, and another division would give other shares.", "zero_of_the_shifts": "The blank only adds HfO₂ to HfO₂, which should shift nothing, yet its vacuum step lies 0.41 ± 0.05 V from that of the stack with no layer, for an unknown cause. So the zero of these shifts is unsure by about that much, and those from the blank were mostly more negative than the measured ones.", "threshold_shift_of_all_cells_V": {"mean": -0.761, "standard_error": 0.081, "cells": 127, "mean_from_the_stack_with_no_layer": -0.349}, "r2SCAN": {"vacuum_step_hafnia_less_silica_eV": -0.846, "slab_gap_eV": 3.986, "highest_filled_state_shares": {"Si": 0.0, "O": 0.92, "Hf": 0.01, "Ac": 0.07}, "lowest_empty_state_shares": {"Si": 0.11, "O": 0.68, "Hf": 0.03, "Ac": 0.18}, "threshold_shift_V": -0.916, "largest_force_left_eV_per_angstrom": 0.092, "dopants": {"Ac": {"effective_coordination_number": 5.73, "oxygen_bond_angstrom": 2.527, "share_of_its_oxygens_on_Si": 0.44, "share_of_its_oxygens_on_Hf": 0.51}}, "Si_O_Si_bridges": 40, "oxygens_on_one_Si": 16, "O_O_bonds": 0}, "structure_from_the_learned_potentials": {"cell_angstrom": [10.5, 10.5, 31.0], "elements": "Si O O Si O O O O O O O O O O Si O O O O Si O Si O Si O O O Si O O Si O Si Si O O O O O Si O O Si Si Si Si Si O O O O O O Si Si O O O Si Si Si Si O O O O O O Si Si O O O O Hf O O Hf Hf O O Hf O O O O O Hf Hf O O Hf Hf O O Hf O O O O O Hf O O O Hf Hf Hf O O Hf O O O Hf O O O O O O O O Hf O Hf Hf Hf Hf O O O O O O O O Hf Hf Hf Hf O O O Ac O Ac O Ac O O O Ac O O Ac Ac Ac O Ac Ac Ac O O O O O O Ac O O O Ac O", "tags": "100111110011010010000000101011011001100100010100000110010011110011111001221221222221111112221121211121212221121212221122112211212111221212221111111111111111111111111111111111", "positions_angstrom": [[6.186, 5.605, 9.63], [6.033, 1.217, 6.156], [3.886, 8.082, 8.472], [5.646, 4.688, 12.322], [6.323, 3.221, 12.378], [0.476, 6.071, 15.027], [10.465, 0.794, 9.08], [7.686, 5.129, 10.103], [4.447, 2.524, 7.883], [1.002, 2.716, 5.12], [6.655, 6.005, 12.461], [1.6, 3.839, 11.366], [8.086, 0.843, 7.842], [1.497, 7.772, 9.605], [3.244, 1.565, 8.413], [6.092, 9.52, 7.689], [0.537, 4.546, 17.182], [9.304, 9.105, 7.891], [6.905, 5.936, 5.885], [1.547, 9.244, 5.723], [5.449, 5.414, 8.135], [9.769, 4.477, 8.352], [0.288, 3.91, 7.252], [2.596, 6.413, 5.846], [0.22, 1.548, 11.769], [10.462, 9.365, 5.444], [9.109, 3.568, 11.636], [6.982, 0.121, 6.859], [9.856, 9.778, 15.187], [5.099, 4.888, 10.712], [2.14, 1.703, 5.734], [10.291, 5.163, 9.732], [6.694, 7.488, 11.673], [4.805, 9.402, 8.66], [7.857, 9.764, 5.79], [8.998, 3.123, 8.779], [7.108, 6.969, 15.512], [8.753, 5.523, 7.662], [1.642, 5.239, 5.248], [6.502, 1.76, 13.142], [5.622, 3.816, 5.984], [9.032, 7.354, 5.828], [8.516, 5.862, 6.098], [9.088, 1.97, 11.704], [4.952, 2.414, 6.332], [1.779, 2.223, 11.307], [9.152, 8.893, 6.256], [4.192, 6.049, 5.827], [2.104, 0.169, 5.182], [2.278, 7.878, 5.141], [9.487, 4.816, 5.237], [2.612, 1.87, 9.92], [2.583, 1.881, 12.642], [5.515, 5.344, 6.5], [2.284, 7.912, 8.224], [5.155, 9.699, 10.214], [2.138, 6.531, 7.401], [2.01, 1.713, 7.371], [9.068, 1.511, 8.911], [2.342, 8.381, 12.931], [1.238, 5.84, 16.456], [9.127, 5.033, 10.971], [3.814, 0.082, 8.25], [1.738, 9.137, 7.327], [4.529, 4.793, 13.465], [8.396, 1.237, 10.432], [6.181, 7.162, 10.117], [5.608, 0.602, 12.375], [4.897, 9.755, 11.813], [0.465, 4.179, 5.662], [3.65, 2.209, 5.385], [9.655, 6.051, 12.054], [7.314, 10.043, 25.814], [2.066, 3.032, 25.831], [7.582, 8.021, 21.778], [2.067, 10.036, 25.819], [4.51, 6.529, 25.88], [2.34, 8.462, 21.774], [5.939, 3.032, 24.34], [9.754, 3.036, 25.877], [7.314, 3.039, 25.807], [0.694, 10.037, 24.347], [9.756, 6.539, 25.871], [7.257, 3.841, 16.754], [6.626, 7.988, 19.982], [8.855, 3.975, 19.571], [3.895, 7.806, 20.696], [10.408, 10.068, 20.272], [7.457, 4.733, 21.72], [2.066, 6.539, 25.83], [4.51, 3.027, 25.875], [0.696, 3.038, 24.356], [2.202, 4.648, 21.721], [8.981, 1.035, 20.586], [10.079, 4.787, 24.062], [9.712, 0.185, 16.968], [2.102, 8.284, 23.868], [3.5, 10.146, 21.953], [6.636, 10.012, 22.051], [9.272, 8.683, 21.055], [7.351, 8.286, 23.863], [8.99, 4.161, 17.627], [10.077, 8.288, 24.056], [1.398, 6.562, 22.027], [2.106, 4.789, 23.875], [8.609, 8.287, 25.445], [3.358, 1.279, 25.453], [7.372, 1.442, 21.735], [8.852, 6.17, 17.898], [7.352, 4.794, 23.858], [4.788, 3.126, 20.233], [4.509, 10.029, 25.878], [4.474, 3.206, 18.162], [9.755, 10.037, 25.87], [8.605, 1.287, 25.442], [7.349, 1.288, 23.856], [3.532, 1.462, 19.95], [6.147, 6.454, 22.145], [10.078, 1.29, 24.058], [4.823, 1.28, 24.056], [9.798, 2.16, 17.426], [8.672, 3.104, 22.068], [4.828, 4.783, 24.065], [3.358, 8.279, 25.453], [6.1, 3.042, 22.164], [5.153, 6.421, 19.988], [8.606, 4.787, 25.445], [2.382, 1.311, 21.704], [5.94, 10.033, 24.345], [0.929, 2.978, 22.253], [7.723, 10.454, 17.034], [0.928, 10.109, 22.164], [2.102, 1.292, 23.868], [4.826, 8.281, 24.062], [0.977, 1.392, 20.086], [7.316, 6.538, 25.824], [3.466, 3.033, 21.897], [0.697, 6.538, 24.353], [5.945, 6.533, 24.35], [3.361, 4.78, 25.458], [10.099, 2.842, 20.674], [1.462, 8.734, 19.969], [0.972, 4.358, 20.136], [2.1, 2.537, 15.376], [1.322, 0.5, 14.241], [3.675, 5.044, 20.373], [6.05, 1.596, 17.015], [8.162, 1.476, 12.955], [10.43, 6.632, 19.692], [8.115, 8.215, 11.73], [2.569, 6.854, 12.418], [5.6, 8.417, 12.425], [9.335, 7.562, 13.936], [1.197, 7.075, 17.487], [4.695, 10.064, 17.629], [5.493, 5.325, 16.042], [9.95, 9.196, 10.034], [7.422, 8.081, 17.556], [6.266, 1.63, 20.002], [4.989, 10.005, 20.063], [2.811, 8.786, 17.012], [2.046, 2.538, 17.756], [1.423, 0.208, 16.843], [2.802, 5.475, 16.064], [0.792, 8.851, 12.639], [2.587, 8.756, 14.529], [3.31, 9.513, 12.149], [6.071, 1.856, 14.664], [2.174, 4.313, 13.903], [5.167, 6.759, 18.0], [6.261, 4.699, 20.073], [9.773, 9.371, 18.448], [2.479, 5.701, 10.38], [8.694, 6.258, 21.507]]}, "structure_after_r2SCAN": {"cell_angstrom": [10.5, 10.5, 31.0], "elements": "Si O O Si O O O O O O O O O O Si O O O O Si O Si O Si O O O Si O O Si O Si Si O O O O O Si O O Si Si Si Si Si O O O O O O Si Si O O O Si Si Si Si O O O O O O Si Si O O O O Hf O O Hf Hf O O Hf O O O O O Hf Hf O O Hf Hf O O Hf O O O O O Hf O O O Hf Hf Hf O O Hf O O O Hf O O O O O O O O Hf O Hf Hf Hf Hf O O O O O O O O Hf Hf Hf Hf O O O Ac O Ac O Ac O O O Ac O O Ac Ac Ac O Ac Ac Ac O O O O O O Ac O O O Ac O", "tags": "100111110011010010000000101011011001100100010100000110010011110011111001221221222221111112221121211121212221121212221122112211212111221212221111111111111111111111111111111111", "positions_angstrom": [[6.241, 5.597, 9.612], [6.033, 1.217, 6.156], [3.886, 8.082, 8.472], [5.746, 4.673, 12.243], [6.387, 3.188, 12.185], [0.62, 5.806, 14.864], [10.502, 0.824, 9.051], [7.728, 5.066, 10.042], [4.447, 2.524, 7.883], [1.002, 2.716, 5.12], [6.76, 5.974, 12.362], [1.544, 3.778, 11.298], [8.086, 0.843, 7.842], [1.52, 7.719, 9.597], [3.244, 1.565, 8.413], [6.092, 9.52, 7.689], [0.589, 4.356, 17.088], [9.304, 9.105, 7.891], [6.905, 5.936, 5.885], [1.547, 9.244, 5.723], [5.449, 5.414, 8.135], [9.769, 4.477, 8.352], [0.288, 3.91, 7.252], [2.596, 6.413, 5.846], [0.24, 1.458, 11.75], [10.462, 9.365, 5.444], [9.165, 3.514, 11.588], [6.982, 0.121, 6.859], [10.122, 9.751, 15.074], [5.14, 4.887, 10.665], [2.14, 1.703, 5.734], [10.326, 5.133, 9.705], [6.796, 7.473, 11.627], [4.805, 9.402, 8.66], [7.857, 9.764, 5.79], [8.994, 3.112, 8.736], [7.398, 6.733, 15.335], [8.753, 5.523, 7.662], [1.642, 5.239, 5.248], [6.515, 1.785, 13.054], [5.622, 3.816, 5.984], [9.032, 7.354, 5.828], [8.516, 5.862, 6.098], [9.117, 1.919, 11.696], [4.952, 2.414, 6.332], [1.76, 2.175, 11.269], [9.152, 8.893, 6.256], [4.192, 6.049, 5.827], [2.104, 0.169, 5.182], [2.278, 7.878, 5.141], [9.487, 4.816, 5.237], [2.625, 1.882, 9.882], [2.667, 1.847, 12.528], [5.515, 5.344, 6.5], [2.284, 7.912, 8.224], [5.2, 9.692, 10.192], [2.138, 6.531, 7.401], [2.01, 1.713, 7.371], [9.087, 1.501, 8.901], [2.475, 8.18, 12.825], [1.336, 5.598, 16.314], [9.159, 4.984, 10.942], [3.814, 0.082, 8.25], [1.738, 9.137, 7.327], [4.712, 4.742, 13.449], [8.427, 1.197, 10.414], [6.28, 7.158, 10.062], [5.656, 0.559, 12.365], [4.967, 9.71, 11.796], [0.465, 4.179, 5.662], [3.65, 2.209, 5.385], [9.658, 6.028, 11.99], [7.627, 9.605, 25.572], [2.379, 2.594, 25.59], [7.867, 7.594, 21.554], [2.38, 9.598, 25.578], [4.823, 6.09, 25.639], [2.621, 8.021, 21.531], [6.252, 2.594, 24.098], [10.067, 2.597, 25.636], [7.627, 2.601, 25.566], [1.007, 9.599, 24.106], [10.068, 6.101, 25.63], [7.547, 3.437, 16.625], [6.9, 7.583, 19.788], [9.126, 3.844, 19.636], [4.193, 7.378, 20.524], [10.708, 9.645, 20.058], [7.829, 4.299, 21.43], [2.379, 6.101, 25.588], [4.823, 2.588, 25.634], [1.009, 2.6, 24.115], [2.477, 4.213, 21.468], [9.273, 0.583, 20.393], [10.392, 4.348, 23.82], [10.039, 0.036, 16.915], [2.415, 7.846, 23.626], [3.75, 9.717, 21.745], [6.906, 9.598, 21.856], [9.544, 8.258, 20.796], [7.664, 7.848, 23.621], [9.137, 3.908, 17.62], [10.39, 7.85, 23.814], [1.667, 6.12, 21.808], [2.418, 4.351, 23.633], [8.922, 7.849, 25.203], [3.671, 0.841, 25.211], [7.668, 1.022, 21.498], [8.865, 5.867, 17.857], [7.665, 4.356, 23.617], [5.085, 2.738, 20.052], [4.822, 9.591, 25.636], [4.756, 2.91, 18.005], [10.068, 9.599, 25.629], [8.918, 0.849, 25.2], [7.662, 0.849, 23.614], [3.841, 1.078, 19.749], [6.45, 6.018, 21.92], [10.391, 0.852, 23.816], [5.136, 0.842, 23.815], [10.099, 1.944, 17.85], [8.981, 2.633, 21.842], [5.141, 4.345, 23.824], [3.671, 7.84, 25.212], [6.409, 2.642, 21.945], [5.457, 6.015, 19.772], [8.919, 4.348, 25.203], [2.666, 0.897, 21.465], [6.253, 9.594, 24.104], [1.182, 2.54, 21.994], [8.065, 10.328, 16.849], [1.198, 9.658, 21.956], [2.415, 0.853, 23.626], [5.139, 7.842, 23.821], [1.294, 0.932, 19.881], [7.629, 6.1, 25.582], [3.744, 2.615, 21.711], [1.01, 6.099, 24.112], [6.258, 6.095, 24.109], [3.674, 4.342, 25.216], [10.363, 2.396, 20.363], [1.766, 8.311, 19.728], [1.324, 3.877, 19.848], [2.013, 2.404, 15.253], [1.641, 0.299, 14.162], [3.988, 4.643, 20.219], [6.248, 1.274, 16.835], [8.164, 1.473, 12.94], [10.639, 6.234, 19.505], [8.193, 8.232, 11.69], [2.771, 6.706, 12.216], [5.682, 8.373, 12.38], [9.479, 7.461, 13.929], [1.269, 6.862, 17.298], [5.207, 9.494, 17.411], [5.781, 4.974, 15.894], [10.023, 9.176, 10.103], [7.548, 7.947, 17.351], [6.571, 1.24, 19.783], [5.268, 9.586, 19.876], [3.062, 8.404, 16.909], [2.263, 2.393, 17.643], [1.732, 0.004, 16.773], [2.911, 5.206, 16.032], [0.941, 8.669, 12.529], [2.764, 8.415, 14.428], [3.393, 9.446, 12.145], [6.009, 2.006, 14.541], [2.33, 4.191, 13.783], [5.359, 6.414, 17.823], [6.553, 4.291, 19.838], [10.039, 9.084, 18.224], [2.53, 5.554, 10.21], [9.01, 5.888, 21.459]]}, "run_times": ["melt and quench of 2 cells with the learned potential PET-MAD, 64 runs (174 atoms): 2,699 to 5,147 s each on 4 vCPUs (AMD EPYC, Intel Xeon).", "r²SCAN relaxation, 128 runs (174 atoms): 419 to 4,135 s each on 16 vCPUs (AMD EPYC, Intel Xeon).", "a step, with no result as it stopped with an error, 8 runs: 7 to 9 s each on 16 vCPUs (AMD EPYC, Intel Xeon)."]}